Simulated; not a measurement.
{"material": "amorphous Hf₀.₆Si₀.₄O₁.₂₂N₀.₅₂ on 4H-SiC", "family": "amorphous insulators on GaN and silicon carbide", "design": {"channel": "4H-SiC", "host": "Hf", "guest": "Si", "share": 0.4, "nitrogen": 0.3}, "what": "one cell of amorphous Hf₀.₆Si₀.₄O₁.₂₂N₀.₅₂", "formula": "Hf24N20O50Si16", "method": "Quenched from the melt with the learned potential PET-MAD, which also gave the vibrations, and relaxed with its cell in r²SCAN (our DFT code). The gap with vibrations is from one snapshot, so its difference from the gap at rest is noisy. A gap is at Γ. It passes over one filled level for every 20 anions, and up to as many empty ones that are spread over fewer than ten atoms. The optical permittivity is from r²SCAN in VASP.", "check_against_measurements": {"summary": "Barriers for holes were compared with 18 photoemission values from three groups, mostly of simple oxides on GaN. A change of insulator within one group's values was 0.63 eV off, against 1.03 eV for predicting no change, but among the metal oxides alone it was hardly better than predicting no change. Barriers for electrons failed the same check (1.6 eV off, no better than no change), and oxynitrides, the interface's own dipole and the other properties are unchecked.", "properties": {"barrier for holes": {"bar": "missed, with an error in a change of 0.63 eV, where 0.5 was allowed and predicting no change gives 1.03", "least_change_taken_as_resolved": "0.65 eV"}}, "failed": {"barrier for electrons": "an error in a change of 1.63 eV, against a bar of 0.50 and 1.60 for predicting no change"}}, "known_limit": "Against 12 measured cases on GaN and SiC, ten of this method's conduction edges were within about 0.8 eV, as often high as low. MgO's was about 3 eV too low, and that of an oxide of Al and Ti 1.5 eV too high. So a change in the barrier for electrons between insulators was no better than predicting none.", "caveats": ["By our own rule, a cell is partly crystallised if its cations' strongest Bragg peak is over half a perfect crystal's. Glassy ones have 0.15 to 0.4 of it, and some lie between.", "The hybrid's gaps of these glasses can miss those of real films by about 2 eV either way. Silica's is 9.9 eV against a measured 8.9 (Afanas'ev and Stesmans, 2000), and MgO's barriers on GaN are 2.3 eV for holes and 0.1 for electrons, against a measured 1.2 and 2.8 (Supardan and colleagues, 2019)."], "quench_ps": 13.8, "partly_crystallised": false, "density_g_cm3": 6.511, "optical_permittivity_zz": 3.91, "gap_ev": {"r2scan": 3.696, "hse06": 4.58, "dielectric_dependent_pbe0": 5.387, "dielectric_dependent_pbe0_with_vibrations": 5.028}, "cations": {"Hf": {"anions_around": 5.958, "median_bond_angstrom": 2.119}, "Si": {"anions_around": 4.062, "median_bond_angstrom": 1.673}}, "largest_force_left_ev_angstrom": 0.041, "structure_from_learned_potential": {"lattice_angstrom": [[11.422, 0.0, 0.0], [0.0, 11.422, 0.0], [0.0, 0.0, 11.422]], "sites_fractional": [["O", 0.4861, 0.97, 0.7463], ["Si", 0.0457, 0.9835, 0.276], ["O", 0.2932, 0.4122, 0.2601], ["N", 0.0189, 0.6305, 0.5472], ["N", 0.4142, 0.1468, 0.473], ["Si", 0.3153, 0.213, 0.9579], ["Si", 0.1238, 0.3936, 0.5074], ["Si", 0.7419, 0.9347, 0.9824], ["Hf", 0.3186, 0.8594, 0.675], ["O", 0.1303, 0.4226, 0.6504], ["Hf", 0.0578, 0.7903, 0.4473], ["O", 0.2278, 0.2611, 0.8528], ["N", 0.9191, 0.2408, 0.9877], ["O", 0.7384, 0.9741, 0.1228], ["O", 0.2785, 0.7551, 0.0637], ["O", 0.4515, 0.2376, 0.2718], ["Hf", 0.146, 0.438, 0.832], ["N", 0.5895, 0.9366, 0.9589], ["O", 0.6753, 0.7092, 0.6855], ["O", 0.9938, 0.1122, 0.275], ["Hf", 0.5329, 0.831, 0.405], ["Hf", 0.9096, 0.235, 0.375], ["Hf", 0.7687, 0.1826, 0.0887], ["O", 0.9872, 0.463, 0.9038], ["N", 0.9067, 0.8565, 0.5338], ["N", 0.3825, 0.1027, 0.8876], ["O", 0.1663, 0.7583, 0.3034], ["Hf", 0.5357, 0.3333, 0.1441], ["N", 0.3541, 0.7225, 0.7824], ["O", 0.587, 0.1533, 0.1108], ["Si", 0.2443, 0.5437, 0.3103], ["Hf", 0.6529, 0.493, 0.4534], ["O", 0.6876, 0.3455, 0.0589], ["O", 0.2526, 0.1391, 0.299], ["O", 0.3719, 0.9931, 0.1489], ["Si", 0.7111, 0.2027, 0.5012], ["N", 0.7511, 0.9839, 0.6912], ["Hf", 0.0373, 0.7035, 0.1783], ["N", 0.8078, 0.5712, 0.478], ["O", 0.9747, 0.863, 0.2532], ["Hf", 0.2844, 0.4667, 0.0763], ["O", 0.1272, 0.6164, 0.7816], ["O", 0.1625, 0.5621, 0.1879], ["O", 0.8067, 0.817, 0.9386], ["Si", 0.469, 0.4244, 0.6239], ["Hf", 0.2635, 0.0353, 0.4562], ["Hf", 0.8973, 0.667, 0.9287], ["Hf", 0.3166, 0.8161, 0.2221], ["N", 0.61, 0.4656, 0.6368], ["O", 0.9792, 0.6318, 0.3302], ["O", 0.4571, 0.4961, 0.1194], ["Si", 0.7083, 0.124, 0.7304], ["O", 0.8165, 0.2051, 0.7716], ["Hf", 0.4457, 0.1439, 0.655], ["Si", 0.9489, 0.5426, 0.4398], ["N", 0.2021, 0.786, 0.5634], ["O", 0.6698, 0.6447, 0.1382], ["O", 0.629, 0.2086, 0.3865], ["O", 0.5258, 0.5655, 0.853], ["O", 0.0547, 0.7276, 0.9918], ["O", 0.5522, 0.0104, 0.3212], ["O", 0.2094, 0.8969, 0.8277], ["O", 0.1356, 0.3774, 0.0246], ["Hf", 0.1876, 0.6161, 0.6135], ["Hf", 0.5335, 0.6222, 0.2335], ["O", 0.2297, 0.1544, 0.0593], ["N", 0.2763, 0.044, 0.6381], ["N", 0.9955, 0.3985, 0.4333], ["O", 0.8916, 0.6388, 0.1051], ["O", 0.6295, 0.4488, 0.2657], ["Si", 0.9106, 0.1496, 0.8688], ["O", 0.8596, 0.6243, 0.759], ["Hf", 0.5551, 0.9676, 0.1432], ["Si", 0.8081, 0.9682, 0.5466], ["O", 0.6787, 0.8946, 0.5007], ["O", 0.7608, 0.5419, 0.9398], ["Si", 0.2571, 0.0753, 0.1716], ["O", 0.1012, 0.9703, 0.41], ["O", 0.9239, 0.4213, 0.1319], ["O", 0.4183, 0.3079, 0.6875], ["O", 0.3511, 0.9046, 0.3853], ["Si", 0.3933, 0.5846, 0.8108], ["O", 0.3717, 0.5225, 0.6771], ["N", 0.0272, 0.0949, 0.8072], ["Hf", 0.7644, 0.5056, 0.1142], ["N", 0.8266, 0.1047, 0.484], ["Si", 0.9875, 0.3687, 0.0188], ["O", 0.1586, 0.9703, 0.1838], ["O", 0.8126, 0.0546, 0.9386], ["O", 0.386, 0.3136, 0.0298], ["O", 0.4549, 0.4065, 0.4804], ["O", 0.4673, 0.8393, 0.5711], ["Hf", 0.6792, 0.5563, 0.7762], ["Hf", 0.1919, 0.0735, 0.7986], ["Si", 0.5132, 0.034, 0.8774], ["Hf", 0.2139, 0.7362, 0.9042], ["O", 0.774, 0.3283, 0.4775], ["Hf", 0.6144, 0.8679, 0.6695], ["N", 0.2907, 0.5301, 0.9093], ["O", 0.3499, 0.6373, 0.2865], ["O", 0.1866, 0.266, 0.4859], ["N", 0.5758, 0.6546, 0.4065], ["O", 0.6061, 0.1347, 0.8332], ["Si", 0.5125, 0.1397, 0.362], ["Hf", 0.3332, 0.3073, 0.3968], ["O", 0.8074, 0.2393, 0.2417], ["N", 0.625, 0.172, 0.616], ["Hf", 0.851, 0.6951, 0.5989], ["N", 0.216, 0.5048, 0.4524], ["N", 0.5015, 0.8067, 0.2208]]}, "structure_after_r2scan": {"lattice_angstrom": [[11.691, 0.052, 0.03], [0.052, 11.074, -0.098], [0.03, -0.098, 11.452]], "sites_fractional": [["O", 0.4911, 0.9723, 0.7414], ["Si", 0.057, 0.9827, 0.283], ["O", 0.2916, 0.4225, 0.2581], ["N", 0.0171, 0.6275, 0.5486], ["N", 0.4166, 0.152, 0.475], ["Si", 0.3152, 0.206, 0.9591], ["Si", 0.1241, 0.3852, 0.5087], ["Si", 0.7418, 0.9297, 0.9742], ["Hf", 0.32, 0.8591, 0.6743], ["O", 0.1326, 0.4146, 0.6521], ["Hf", 0.0571, 0.7892, 0.4545], ["O", 0.2314, 0.2583, 0.854], ["N", 0.9188, 0.2393, 0.9883], ["O", 0.7371, 0.9714, 0.1152], ["O", 0.2732, 0.76, 0.0685], ["O", 0.4542, 0.246, 0.2742], ["Hf", 0.1463, 0.4364, 0.836], ["N", 0.5932, 0.9325, 0.9525], ["O", 0.6815, 0.7093, 0.6906], ["O", 0.9999, 0.112, 0.2766], ["Hf", 0.5297, 0.8371, 0.4048], ["Hf", 0.905, 0.2321, 0.3735], ["Hf", 0.7678, 0.1781, 0.0846], ["O", 0.9881, 0.4667, 0.9093], ["N", 0.9048, 0.8549, 0.5344], ["N", 0.388, 0.0995, 0.8872], ["O", 0.1721, 0.7223, 0.3204], ["Hf", 0.5363, 0.3326, 0.1413], ["N", 0.3545, 0.7328, 0.7961], ["O", 0.5863, 0.1515, 0.1105], ["Si", 0.2325, 0.5666, 0.3119], ["Hf", 0.6538, 0.4945, 0.451], ["O", 0.6872, 0.3427, 0.0565], ["O", 0.2568, 0.1508, 0.2941], ["O", 0.3771, 0.9968, 0.148], ["Si", 0.7093, 0.2059, 0.5009], ["N", 0.7481, 0.9844, 0.6891], ["Hf", 0.0304, 0.6909, 0.1777], ["N", 0.8086, 0.5701, 0.4784], ["O", 0.992, 0.8556, 0.2634], ["Hf", 0.2863, 0.4677, 0.0787], ["O", 0.1272, 0.6168, 0.7844], ["O", 0.1607, 0.5612, 0.1802], ["O", 0.8088, 0.8102, 0.9299], ["Si", 0.469, 0.4334, 0.6211], ["Hf", 0.2622, 0.052, 0.4612], ["Hf", 0.902, 0.6545, 0.9254], ["Hf", 0.3174, 0.8151, 0.2281], ["N", 0.608, 0.4708, 0.6326], ["O", 0.976, 0.6186, 0.3286], ["O", 0.4569, 0.497, 0.1139], ["Si", 0.7058, 0.1288, 0.73], ["O", 0.8112, 0.2122, 0.773], ["Hf", 0.449, 0.1481, 0.6561], ["Si", 0.9472, 0.5362, 0.4423], ["N", 0.1993, 0.7837, 0.5703], ["O", 0.6665, 0.6465, 0.1335], ["O", 0.6265, 0.2172, 0.3891], ["O", 0.5245, 0.5663, 0.849], ["O", 0.0542, 0.7188, 0.9946], ["O", 0.5533, 0.0141, 0.318], ["O", 0.202, 0.902, 0.8275], ["O", 0.1348, 0.3763, 0.0224], ["Hf", 0.1832, 0.6107, 0.6158], ["Hf", 0.5338, 0.6218, 0.2309], ["O", 0.2256, 0.143, 0.053], ["N", 0.2806, 0.0488, 0.6403], ["N", 0.9967, 0.3888, 0.4393], ["O", 0.8844, 0.6441, 0.1038], ["O", 0.6289, 0.4472, 0.2626], ["Si", 0.9071, 0.1523, 0.8639], ["O", 0.8588, 0.6103, 0.758], ["Hf", 0.5547, 0.9655, 0.1385], ["Si", 0.8046, 0.9668, 0.5458], ["O", 0.6768, 0.8942, 0.4985], ["O", 0.761, 0.536, 0.9399], ["Si", 0.2616, 0.0763, 0.1714], ["O", 0.107, 0.9717, 0.4168], ["O", 0.927, 0.4249, 0.1357], ["O", 0.4221, 0.3164, 0.6904], ["O", 0.3466, 0.9112, 0.3873], ["Si", 0.3924, 0.5888, 0.8135], ["O", 0.3716, 0.5339, 0.6745], ["N", 0.0226, 0.1039, 0.7947], ["Hf", 0.7636, 0.5055, 0.1134], ["N", 0.821, 0.1033, 0.4802], ["Si", 0.9897, 0.3685, 0.0224], ["O", 0.1705, 0.9646, 0.1952], ["O", 0.8128, 0.052, 0.9319], ["O", 0.3804, 0.3065, 0.0375], ["O", 0.4524, 0.4155, 0.4791], ["O", 0.4661, 0.8334, 0.5708], ["Hf", 0.6779, 0.5522, 0.7777], ["Hf", 0.1839, 0.0791, 0.7945], ["Si", 0.5169, 0.0336, 0.8749], ["Hf", 0.2109, 0.7424, 0.9092], ["O", 0.775, 0.3316, 0.4749], ["Hf", 0.6135, 0.8664, 0.665], ["N", 0.2913, 0.5273, 0.9074], ["O", 0.3542, 0.6375, 0.2837], ["O", 0.1933, 0.2565, 0.4855], ["N", 0.5787, 0.658, 0.4029], ["O", 0.606, 0.1395, 0.8335], ["Si", 0.5125, 0.1468, 0.3638], ["Hf", 0.3304, 0.3214, 0.392], ["O", 0.8079, 0.2334, 0.2376], ["N", 0.6253, 0.1782, 0.6161], ["Hf", 0.852, 0.6917, 0.6033], ["N", 0.2129, 0.4987, 0.4508], ["N", 0.4966, 0.8074, 0.2206]]}, "run_times": ["r²SCAN and HSE06 on the channel's crystal in our DFT code (8 atoms): 8 s on 16 vCPUs (Intel Xeon).", "melt, quench and vibrations of the glass with PET-MAD, 6 runs (110 atoms): 1,594 to 2,235 s each on 4 vCPUs (AMD EPYC).", "r²SCAN relaxation of the glass in our DFT code, 6 runs (110 atoms): 132 to 493 s each on 16 vCPUs (AMD EPYC, Intel Xeon).", "levels of the glass in our DFT code, once with HSE06 and twice with dielectric-dependent PBE0, 6 runs (110 atoms): 408 to 631 s each on 16 vCPUs (AMD EPYC, Intel Xeon).", "melt and quench of the insulator on the channel with PET-MAD, 10 runs (288 atoms): 636 to 1,786 s each on 16 vCPUs (AMD EPYC, Intel Xeon).", "r²SCAN relaxation of the stack in our DFT code, 10 runs (384 atoms): 231 to 625 s each on 16 vCPUs (AMD EPYC, Intel Xeon)."]}